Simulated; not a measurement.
{"series": "Cs through openings in monolayer 1T-ZrS₂", "what_changes": "the opening", "about": "These values are gathered from the members' own records, and the series may have further members that aren't given here. A pair of members is compared in the methods that have both. The methods disagree on it if two put it in opposite orders, each by more than any stated margin, and it's otherwise too close to tell if one is within that margin. Signs are counted likewise. A percentage is null where the mean size is within the margin. Agreement between methods doesn't show that they're right.", "quantities": [{"quantity": "the barrier for one neutral atom to pass through, from where it lands on the upper face (0 where it falls into the opening; a low one can hide a deep trap, as it leaves out the energy to get away), in eV", "methods_and_checks": ["Plane-wave PAW DFT in our DFT code, on a neutral, free-standing sheet. r²SCAN+rVV10 (in TaS₂ and NbS₂, rev-vdW-DF2) relaxed the minima and paths, which the learned potential PET-MAD-S 1.6 proposed, and the other functionals are single points at its structures. The barriers are unchecked, as we found no measured one for a metal's passage through a known opening. Against related measurements, mostly on supported sheets or bulk crystals, r²SCAN+rVV10 missed two of our marks. Taking a top under the free atom's energy plus 0.3 eV as passable, it gave 4 of 5 reported outcomes (3 of them inferred with DFT's help), but not the only one that was blocked, Au at bilayer silica. For K on graphene it gave a binding 46% (0.46 eV) stronger, and a height just over 7% lower, than those on graphite, against marks of 25% and 7%. It met our marks on 6 bond lengths in graphene's holes (1.2% off on average; 4 are EXAFS fits of N-doped carbon powders) and on adatoms' sites and magnetism (5 of 6 right, but not Co's site). The search can miss a lower path or minimum. A second one, with other random starts and twice the effort, moved 5 of 58 random cases' barriers by over 0.1 eV: one down by 0.4 eV (53%), and four up by 8 to 14%. Another learned potential led DFT to a barrier over 0.1 eV lower in 2 of 27 (by 4 to 5%), and to such a deeper minimum in 1 of 28 (by 7% of its binding). Cells about twice as large moved 10 barriers by 0.05 eV on average (1.5% of their mean, but 45% of the smallest), and their binding energies by up to 7%, though the cases that depend most on the k-mesh weren't among them. In 4 cases VASP, on the same structures, differed by up to 0.02 eV in the barrier (at most 8%) and up to 0.13 eV in the binding energy (29% of that one)."], "members": [{"member": "no defect", "note": "The finer k-mesh moved r²SCAN+rVV10's barrier from 7.36 to 7.85 eV, so it probably depends on the cell's size too. On that mesh the guest leaves a band partly filled, which at this coverage costs an energy that a lone atom wouldn't pay.", "r²SCAN+rVV10": 7.85, "HSE06+rVV10": 7.81, "rev-vdW-DF2": 7.24, "RPBE": 6.87}, {"member": "one S vacancy in the upper face", "r²SCAN+rVV10": 5.41, "HSE06+rVV10": 4.99, "rev-vdW-DF2": 4.97, "RPBE": 5.19}, {"member": "two S vacancies, one in each face and as close as they can be", "r²SCAN+rVV10": 2.87, "HSE06+rVV10": 2.5, "rev-vdW-DF2": 2.68, "RPBE": 3.0}], "agreement": {"margin": 0.1, "all methods": {"on_each_member's_sign": {"agree": 3, "disagree": 0}, "on_each_pair's_order": {"agree": 3, "disagree": 0}}, "HSE06+rVV10 against r²SCAN+rVV10": {"on_each_member's_sign": {"agree": 3, "disagree": 0}, "on_each_pair's_order": {"agree": 3, "disagree": 0}, "mean_difference": -0.277, "mean_absolute_difference_as_percent_of_the_mean_size": 5.1, "mean_absolute_difference_in_changes_between_members_as_percent_of_their_mean_size": 7.6}, "rev-vdW-DF2 against r²SCAN+rVV10": {"on_each_member's_sign": {"agree": 3, "disagree": 0}, "on_each_pair's_order": {"agree": 3, "disagree": 0}, "mean_difference": -0.413, "mean_absolute_difference_as_percent_of_the_mean_size": 7.7, "mean_absolute_difference_in_changes_between_members_as_percent_of_their_mean_size": 8.4}, "RPBE against r²SCAN+rVV10": {"on_each_member's_sign": {"agree": 3, "disagree": 0}, "on_each_pair's_order": {"agree": 3, "disagree": 0}, "mean_difference": -0.357, "mean_absolute_difference_as_percent_of_the_mean_size": 8.2, "mean_absolute_difference_in_changes_between_members_as_percent_of_their_mean_size": 22.3}}}, {"quantity": "the atom's binding energy in the deepest minimum that was found at the opening with the sheet's atoms in their places, from the free atom (positive where it binds), in eV", "methods_and_checks": ["Plane-wave PAW DFT in our DFT code, on a neutral, free-standing sheet. r²SCAN+rVV10 (in TaS₂ and NbS₂, rev-vdW-DF2) relaxed the minima and paths, which the learned potential PET-MAD-S 1.6 proposed, and the other functionals are single points at its structures. The barriers are unchecked, as we found no measured one for a metal's passage through a known opening. Against related measurements, mostly on supported sheets or bulk crystals, r²SCAN+rVV10 missed two of our marks. Taking a top under the free atom's energy plus 0.3 eV as passable, it gave 4 of 5 reported outcomes (3 of them inferred with DFT's help), but not the only one that was blocked, Au at bilayer silica. For K on graphene it gave a binding 46% (0.46 eV) stronger, and a height just over 7% lower, than those on graphite, against marks of 25% and 7%. It met our marks on 6 bond lengths in graphene's holes (1.2% off on average; 4 are EXAFS fits of N-doped carbon powders) and on adatoms' sites and magnetism (5 of 6 right, but not Co's site). The search can miss a lower path or minimum. A second one, with other random starts and twice the effort, moved 5 of 58 random cases' barriers by over 0.1 eV: one down by 0.4 eV (53%), and four up by 8 to 14%. Another learned potential led DFT to a barrier over 0.1 eV lower in 2 of 27 (by 4 to 5%), and to such a deeper minimum in 1 of 28 (by 7% of its binding). Cells about twice as large moved 10 barriers by 0.05 eV on average (1.5% of their mean, but 45% of the smallest), and their binding energies by up to 7%, though the cases that depend most on the k-mesh weren't among them. In 4 cases VASP, on the same structures, differed by up to 0.02 eV in the barrier (at most 8%) and up to 0.13 eV in the binding energy (29% of that one)."], "members": [{"member": "no defect", "note": "The finer k-mesh moved r²SCAN+rVV10's barrier from 7.36 to 7.85 eV, so it probably depends on the cell's size too. On that mesh the guest leaves a band partly filled, which at this coverage costs an energy that a lone atom wouldn't pay.", "r²SCAN+rVV10": 3.21, "HSE06+rVV10": 3.07, "rev-vdW-DF2": 3.02, "RPBE": 2.67}, {"member": "one S vacancy in the upper face", "note": "In r²SCAN+rVV10 a minimum away from the opening lies 0.07 eV deeper.", "r²SCAN+rVV10": 3.01, "HSE06+rVV10": 2.88, "rev-vdW-DF2": 2.83, "RPBE": 2.48}, {"member": "two S vacancies, one in each face and as close as they can be", "r²SCAN+rVV10": 2.84, "HSE06+rVV10": 2.72, "rev-vdW-DF2": 2.68, "RPBE": 2.32}], "agreement": {"margin": 0.1, "all methods": {"on_each_member's_sign": {"agree": 3, "disagree": 0}, "on_each_pair's_order": {"agree": 3, "disagree": 0}}, "HSE06+rVV10 against r²SCAN+rVV10": {"on_each_member's_sign": {"agree": 3, "disagree": 0}, "on_each_pair's_order": {"agree": 3, "disagree": 0}, "mean_difference": -0.13, "mean_absolute_difference_as_percent_of_the_mean_size": 4.3, "mean_absolute_difference_in_changes_between_members_as_percent_of_their_mean_size": 5.4}, "rev-vdW-DF2 against r²SCAN+rVV10": {"on_each_member's_sign": {"agree": 3, "disagree": 0}, "on_each_pair's_order": {"agree": 3, "disagree": 0}, "mean_difference": -0.177, "mean_absolute_difference_as_percent_of_the_mean_size": 5.8, "mean_absolute_difference_in_changes_between_members_as_percent_of_their_mean_size": 8.1}, "RPBE against r²SCAN+rVV10": {"on_each_member's_sign": {"agree": 3, "disagree": 0}, "on_each_pair's_order": {"agree": 3, "disagree": 0}, "mean_difference": -0.53, "mean_absolute_difference_as_percent_of_the_mean_size": 17.5, "mean_absolute_difference_in_changes_between_members_as_percent_of_their_mean_size": 5.4}}}]}